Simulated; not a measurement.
{"formula": "Cu2MgGeTe4", "space_group": "I-42m", "property": "large polarons", "method": {"name": "r²SCAN+rVV10, by Fröhlich's model and Feynman's solution of it, from the band masses, the Born charges and the vibrations at Γ, with the response to a field in r²SCAN", "program": "dft", "known_error": "In our tests on six simple semiconductors and halides, the electrons' coupling lay within 20% of the value that follows from measurements in five (listed by Devreese, arXiv:cond-mat/0004497) and was half of it in CuCl (whose measured phonon we took from memory), and holes, edges of d or f bands and compounds of Pb, Bi or Po weren't tested."}, "notes": ["Spin–orbit coupling is left out. Where an edge is made of the levels of Te, other than s levels, it can change that carrier's mass severalfold, and the other values change with the mass.", "Masses are in electron masses, at the polar phonons' energy from each band edge, and α is the Fröhlich coupling. The model leaves out short-range forces, which can trap a carrier whatever its α.", "Here k is in the reciprocal vectors of the cell that is given.", "The remaining notes are on the crystal's structure and ground state.", "The ground state's two gaps alone don't show whether spin–orbit coupling has inverted the bands.", "r²SCAN+rVV10 puts Cu's and Ag's filled d levels too high, so such a compound's gap is typically 0.6 to 1.1 eV too narrow, and can close.", "With spin–orbit coupling a gap in r²SCAN+rVV10 is usually too narrow, unless the bands are inverted, so it needn't be nearer the real one than the gap without."], "caution": "Some of these results are doubtful; see the notes after them.", "structure": {"cell": {"a": 6.142, "c": 11.887}, "sites": [["Cu", "4d", 0, 0.5, 0.25], ["Mg", "2a", 0, 0, 0], ["Ge", "2b", 0, 0, 0.5], ["Te", "8i", 0.2379, 0.2379, 0.3636]], "relaxed_in": "r²SCAN+rVV10", "starting_structure": "a calculated one from the Alexandria database"}, "values": {"electron_frohlich_coupling": 0.105, "electron_polaron_binding_meV": 3.0, "electron_polaron_mass_m_e": 0.31, "hole_frohlich_coupling": 0.135, "hole_polaron_binding_meV": 3.9, "hole_polaron_mass_m_e": 0.52, "mean_longitudinal_polar_phonon_meV": 29}, "ground_state": {"method": "r²SCAN+rVV10", "program": "dft", "energy_above_hull_meV_per_atom": 31, "magnetic_order": "none"}, "notes_on_the_results": {"notes": ["ε∞ is 12.38 and ε₀ is 13.9, and 1/ε∞ − 1/ε₀, as a mean over directions, is 0.00886. The longitudinal polar modes that screen most lie between 22 and 34 meV.", "Electrons, at the zone-boundary point k = (0.5, 0.5, 0): the conductivity mass is 0.30, and α uses ⟨√m⟩² = 0.30. Summed over the polar modes, α is 0.10, and with a mean phonon of 29 meV the length √(ħ/2mω) is 21.2 Å. The polaron is bound by 3.0 meV, and its mass is 0.31. Another valley at Γ, 0.05 eV further from the gap, is left out.", "Holes, at Γ: the conductivity mass is 0.51, and α uses ⟨√m⟩² = 0.48, over 3 bands. Summed over the polar modes, α is 0.14, and with a mean phonon of 29 meV the length √(ħ/2mω) is 16.8 Å. The polaron is bound by 3.9 meV, and its mass is 0.52. By direction and band, the masses run from about 0.071 to 1.8 or more, so one mass stands for them only roughly.", "Each band within 0.12 eV of an edge is calculated out to 0.4 Å⁻¹ from it, and interpolated smoothly between the calculated directions. The conductivity mass is from the carriers' mean squared speed in those bands, by Boltzmann's weights. Their kT is set to two fifths of the phonons' energy, so that a parabolic band's current would be carried at that energy.", "For the coupling and the range of masses, a band is taken as a parabola in each direction, which understates α and the polaron's mass where it flattens further out. Where it doesn't reach the phonons' energy, the parabola is fitted where it comes nearest to that, and is rough. In the coupling, a split-off band counts by its Boltzmann factor at 300 K, or is left out if it's over 0.04 eV away and flat in some direction. A polaron's mass is the conductivity mass times the factor that Feynman's whole solution gives for the ellipsoid that best fits its band.", "With so narrow a calculated gap, ε∞ and a light band's mass can be far off, and the polarons' values with them.", "Spin–orbit coupling may invert the bands, and these values, which leave it out, could then be far off."]}, "run_times": {"this_property": ["r²SCAN+rVV10 finite-difference Γ-point phonons with their ground state (8 atoms, 200 k-points): 2.4 min on 16 vCPUs (AMD EPYC).", "r²SCAN DFPT permittivity and Born charges with their ground state (8 atoms, 200 k-points, further k-points of its own for the field's response): 4.5 min on 4 vCPUs (Intel Xeon).", "r²SCAN+rVV10 single point with band energies, 4 runs (8 atoms, 5×5×5 k-mesh): from 13 s (bands at 3 k-points) to 29 s (bands at 49 k-points) on 4 vCPUs (AMD EPYC), summing to 85 s.", "Together these used 62 vCPU-minutes."]}}